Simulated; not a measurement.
{"series": "added I, on bare Cu(110)", "what_changes": "the coverage", "about": "These values are gathered from the members' own records, and the series may have further members that aren't given here. A pair of members is compared in the methods that have both. The methods disagree on it if two put it in opposite orders, each by more than any stated margin, and it's otherwise too close to tell if one is within that margin. Signs are counted likewise. A percentage is null where the mean size is within the margin. Agreement between methods doesn't show that they're right.", "quantities": [{"quantity": "the mean energy of 1/2 I₂(g) → I(surface), in eV", "methods_and_checks": ["r²SCAN+rVV10, on the lowest structures that a search on learned potentials and DFT's relaxations found. A mean or a change counts from the starting surface. RPBE and rev-vdW-DF2 are single points on the r²SCAN+rVV10 structures and lattice, and of those only rev-vdW-DF2 has dispersion. The cell keeps the untreated lattice, so a modified layer can be strained. Energies have no zero-point, thermal or spin–orbit terms, and none is a barrier. Against measurements, r²SCAN+rVV10 overbound atoms on metals by a mean 12% of their bonds (28% for halogens), where RPBE erred by 5%, and its shifts of levels were off by 38%. Both missed our marks."], "members": [{"member": "1.4 per nm², or 1/8 for each (1×1) cell of the unreconstructed face", "note": "The added atoms lie on the surface, and break none of its back bonds.", "r²SCAN+rVV10": -2.26, "RPBE": -1.38, "rev-vdW-DF2": -1.91}, {"member": "2.8 per nm², or 1/4 for each (1×1) cell of the unreconstructed face", "note": "The added atoms lie on the surface, and break none of its back bonds.", "r²SCAN+rVV10": -2.31, "RPBE": -1.44, "rev-vdW-DF2": -1.97}, {"member": "5.6 per nm², or 1/2 for each (1×1) cell of the unreconstructed face", "note": "The added atoms lie on the surface, and break none of its back bonds.", "r²SCAN+rVV10": -2.27, "RPBE": -1.33, "rev-vdW-DF2": -1.92}, {"member": "8.4 per nm², or 3/4 for each (1×1) cell of the unreconstructed face", "note": "Back bonds broken in the cell: 10. Added atoms that lie beneath a neighbour: 1. Atoms other than H, N, O, S and halogens that lie over 1.2 Å from the starting places that they best match: 2 Cu (up to 4.6 Å). New bonds among the surface's own atoms: 7 Cu–Cu.", "r²SCAN+rVV10": -1.72, "RPBE": -0.84, "rev-vdW-DF2": -1.45}, {"member": "11.2 per nm², or 1 for each (1×1) cell of the unreconstructed face", "note": "Back bonds broken in the cell: 18. Added atoms that lie beneath a neighbour: 2. Atoms other than H, N, O, S and halogens that lie over 1.2 Å from the starting places that they best match: 3 Cu (up to 5.5 Å; 3 lifted by over 1.5 Å, and at most 4.8). New bonds among the surface's own atoms: 1 Cu–Cu.", "r²SCAN+rVV10": -1.4, "RPBE": -0.75, "rev-vdW-DF2": -1.19}], "agreement": {"margin": 0.03, "all methods": {"on_each_member's_sign": {"agree": 5, "disagree": 0}, "on_each_pair's_order": {"agree": 9, "disagree": 0, "too_close_to_tell": 1}}, "RPBE against r²SCAN+rVV10": {"on_each_member's_sign": {"agree": 5, "disagree": 0}, "on_each_pair's_order": {"agree": 9, "disagree": 0, "too_close_to_tell": 1}, "mean_difference": 0.844, "mean_absolute_difference_as_percent_of_the_mean_size": 42.4, "mean_absolute_difference_in_changes_between_members_as_percent_of_their_mean_size": 24.9}, "rev-vdW-DF2 against r²SCAN+rVV10": {"on_each_member's_sign": {"agree": 5, "disagree": 0}, "on_each_pair's_order": {"agree": 9, "disagree": 0, "too_close_to_tell": 1}, "mean_difference": 0.304, "mean_absolute_difference_as_percent_of_the_mean_size": 15.3, "mean_absolute_difference_in_changes_between_members_as_percent_of_their_mean_size": 15.2}}}, {"quantity": "the change of the work function, in eV", "methods_and_checks": [{"for": ["1.4 per nm², or 1/8 for each (1×1) cell of the unreconstructed face", "2.8 per nm², or 1/4 for each (1×1) cell of the unreconstructed face", "5.6 per nm², or 1/2 for each (1×1) cell of the unreconstructed face"], "about": "r²SCAN+rVV10, on the lowest structures that a search on learned potentials and DFT's relaxations found. A mean or a change counts from the starting surface. RPBE and rev-vdW-DF2 are single points on the r²SCAN+rVV10 structures and lattice, and of those only rev-vdW-DF2 has dispersion. The cell keeps the untreated lattice, so a modified layer can be strained. Energies have no zero-point, thermal or spin–orbit terms, and none is a barrier. Against measurements, r²SCAN+rVV10 overbound atoms on metals by a mean 12% of their bonds (28% for halogens), where RPBE erred by 5%, and its shifts of levels were off by 38%. Both missed our marks."}, {"for": ["8.4 per nm², or 3/4 for each (1×1) cell of the unreconstructed face", "11.2 per nm², or 1 for each (1×1) cell of the unreconstructed face"], "about": "r²SCAN+rVV10, on the lowest structures that a search on learned potentials and DFT's relaxations found. A mean or a change counts from the starting surface. RPBE and rev-vdW-DF2 are single points on the r²SCAN+rVV10 structures and lattice, and of those only rev-vdW-DF2 has dispersion. The cell keeps the untreated lattice, so a modified layer can be strained. Energies have no zero-point, thermal or spin–orbit terms, and none is a barrier. Against measurements, r²SCAN+rVV10 overbound atoms on metals by a mean 12% of their bonds (28% for halogens), where RPBE erred by 5%, and its shifts of levels were off by 38%. Both missed our marks. A rebuilt layer's shift of levels depends on the structure that its search ended in, which all the methods share. In 76 such layers a second search moved it by a mean 22% (0.24 eV) in r²SCAN+rVV10, and by up to 2 eV, with a change of sign. It moved 78 plain overlayers' shifts by a mean 4%, and seven of those by 0.05 to 0.5 eV."}], "members": [{"member": "1.4 per nm², or 1/8 for each (1×1) cell of the unreconstructed face", "r²SCAN+rVV10": -0.08, "RPBE": -0.06, "rev-vdW-DF2": -0.1}, {"member": "2.8 per nm², or 1/4 for each (1×1) cell of the unreconstructed face", "r²SCAN+rVV10": -0.07, "RPBE": -0.05, "rev-vdW-DF2": -0.13}, {"member": "5.6 per nm², or 1/2 for each (1×1) cell of the unreconstructed face", "r²SCAN+rVV10": -0.11, "RPBE": -0.09, "rev-vdW-DF2": -0.19}, {"member": "8.4 per nm², or 3/4 for each (1×1) cell of the unreconstructed face", "r²SCAN+rVV10": 0.66, "RPBE": 0.62, "rev-vdW-DF2": 0.49}, {"member": "11.2 per nm², or 1 for each (1×1) cell of the unreconstructed face", "r²SCAN+rVV10": 1.05, "RPBE": 1.01, "rev-vdW-DF2": 0.86}], "agreement": {"margin": 0.03, "all methods": {"on_each_member's_sign": {"agree": 5, "disagree": 0}, "on_each_pair's_order": {"agree": 8, "disagree": 0, "too_close_to_tell": 2}}, "RPBE against r²SCAN+rVV10": {"on_each_member's_sign": {"agree": 5, "disagree": 0}, "on_each_pair's_order": {"agree": 8, "disagree": 0, "too_close_to_tell": 2}, "mean_difference": -0.004, "mean_absolute_difference_as_percent_of_the_mean_size": 7.1, "mean_absolute_difference_in_changes_between_members_as_percent_of_their_mean_size": 5.9}, "rev-vdW-DF2 against r²SCAN+rVV10": {"on_each_member's_sign": {"agree": 5, "disagree": 0}, "on_each_pair's_order": {"agree": 8, "disagree": 0, "too_close_to_tell": 2}, "mean_difference": -0.104, "mean_absolute_difference_as_percent_of_the_mean_size": 26.4, "mean_absolute_difference_in_changes_between_members_as_percent_of_their_mean_size": 14.7}}}, {"quantity": "the energy to take off Cu(g), in eV", "methods_and_checks": ["r²SCAN+rVV10. Each value is one local removal from the lowest structure that a search found, with ligands from within 5 Å. What stays behind was only relaxed, so a value is an upper bound, and can jump by several eV between members with the atom that was within reach and how well its hole heals. All the methods share those structures, so their agreement doesn't make such a jump a trend in etching. None has been checked against a measurement. RPBE and rev-vdW-DF2 are single points on the r²SCAN+rVV10 structures and lattice, and of those only rev-vdW-DF2 has dispersion. The cell keeps the untreated lattice, so a modified layer can be strained. Energies have no zero-point, thermal or spin–orbit terms, and none is a barrier."], "members": [{"member": "1.4 per nm², or 1/8 for each (1×1) cell of the unreconstructed face", "note": "Bonds cut: 7 Cu–Cu and 1 Cu–I.", "r²SCAN+rVV10": 4.41, "RPBE": 3.16, "rev-vdW-DF2": 3.82}, {"member": "2.8 per nm², or 1/4 for each (1×1) cell of the unreconstructed face", "note": "Bonds cut: 7 Cu–Cu and 1 Cu–I.", "r²SCAN+rVV10": 4.42, "RPBE": 3.15, "rev-vdW-DF2": 3.82}, {"member": "5.6 per nm², or 1/2 for each (1×1) cell of the unreconstructed face", "note": "Bonds cut: 7 Cu–Cu and 2 Cu–I.", "r²SCAN+rVV10": 4.28, "RPBE": 2.98, "rev-vdW-DF2": 3.68}, {"member": "8.4 per nm², or 3/4 for each (1×1) cell of the unreconstructed face", "note": "Bonds cut: 8 Cu–Cu and 2 Cu–I.", "r²SCAN+rVV10": 4.31, "RPBE": 3.09, "rev-vdW-DF2": 3.76}, {"member": "11.2 per nm², or 1 for each (1×1) cell of the unreconstructed face", "note": "Bonds cut: 1 Cu–Cu and 3 Cu–I. Its own record lists a doubt.", "r²SCAN+rVV10": 4.41, "RPBE": 3.49, "rev-vdW-DF2": 3.87}], "agreement": {"margin": 0.03, "all methods": {"on_each_member's_sign": {"agree": 5, "disagree": 0}, "on_each_pair's_order": {"agree": 6, "disagree": 0, "too_close_to_tell": 4}}, "RPBE against r²SCAN+rVV10": {"on_each_member's_sign": {"agree": 5, "disagree": 0}, "on_each_pair's_order": {"agree": 6, "disagree": 0, "too_close_to_tell": 4}, "mean_difference": -1.19, "mean_absolute_difference_as_percent_of_the_mean_size": 27.3, "mean_absolute_difference_in_changes_between_members_as_percent_of_their_mean_size": 213.2}, "rev-vdW-DF2 against r²SCAN+rVV10": {"on_each_member's_sign": {"agree": 5, "disagree": 0}, "on_each_pair's_order": {"agree": 6, "disagree": 0, "too_close_to_tell": 4}, "mean_difference": -0.576, "mean_absolute_difference_as_percent_of_the_mean_size": 13.2, "mean_absolute_difference_in_changes_between_members_as_percent_of_their_mean_size": 44.7}}}, {"quantity": "the energy to take off CuI(g), in eV", "methods_and_checks": ["r²SCAN+rVV10. Each value is one local removal from the lowest structure that a search found, with ligands from within 5 Å. What stays behind was only relaxed, so a value is an upper bound, and can jump by several eV between members with the atom that was within reach and how well its hole heals. All the methods share those structures, so their agreement doesn't make such a jump a trend in etching. None has been checked against a measurement. RPBE and rev-vdW-DF2 are single points on the r²SCAN+rVV10 structures and lattice, and of those only rev-vdW-DF2 has dispersion. The cell keeps the untreated lattice, so a modified layer can be strained. Energies have no zero-point, thermal or spin–orbit terms, and none is a barrier."], "members": [{"member": "1.4 per nm², or 1/8 for each (1×1) cell of the unreconstructed face", "note": "Bonds cut: 7 Cu–Cu and 4 Cu–I. It had none of its 1 ligand, and took 1 from other atoms.", "r²SCAN+rVV10": 4.61, "RPBE": 2.81, "rev-vdW-DF2": 3.88}, {"member": "2.8 per nm², or 1/4 for each (1×1) cell of the unreconstructed face", "note": "Bonds cut: 7 Cu–Cu and 3 Cu–I. It had 1 of its 1 ligand already.", "r²SCAN+rVV10": 4.67, "RPBE": 2.87, "rev-vdW-DF2": 3.96}, {"member": "5.6 per nm², or 1/2 for each (1×1) cell of the unreconstructed face", "note": "Bonds cut: 7 Cu–Cu and 5 Cu–I. It had 1 of its 1 ligand already.", "r²SCAN+rVV10": 4.49, "RPBE": 2.47, "rev-vdW-DF2": 3.77}, {"member": "8.4 per nm², or 3/4 for each (1×1) cell of the unreconstructed face", "note": "Bonds cut: 7 Cu–Cu and 4 Cu–I. It had 1 of its 1 ligand already.", "r²SCAN+rVV10": 3.08, "RPBE": 1.02, "rev-vdW-DF2": 2.52}, {"member": "11.2 per nm², or 1 for each (1×1) cell of the unreconstructed face", "note": "Bonds cut: 2 Cu–Cu and 3 Cu–I. It had 1 of its 1 ligand already.", "r²SCAN+rVV10": 2.78, "RPBE": 1.59, "rev-vdW-DF2": 2.35}], "agreement": {"margin": 0.03, "all methods": {"on_each_member's_sign": {"agree": 5, "disagree": 0}, "on_each_pair's_order": {"agree": 9, "disagree": 1}}, "RPBE against r²SCAN+rVV10": {"on_each_member's_sign": {"agree": 5, "disagree": 0}, "on_each_pair's_order": {"agree": 9, "disagree": 1}, "mean_difference": -1.77, "mean_absolute_difference_as_percent_of_the_mean_size": 45.2, "mean_absolute_difference_in_changes_between_members_as_percent_of_their_mean_size": 36.9}, "rev-vdW-DF2 against r²SCAN+rVV10": {"on_each_member's_sign": {"agree": 5, "disagree": 0}, "on_each_pair's_order": {"agree": 10, "disagree": 0}, "mean_difference": -0.63, "mean_absolute_difference_as_percent_of_the_mean_size": 16.0, "mean_absolute_difference_in_changes_between_members_as_percent_of_their_mean_size": 14.3}}}, {"quantity": "the energy to take off CuI₂(g), in eV", "methods_and_checks": ["r²SCAN+rVV10. Each value is one local removal from the lowest structure that a search found, with ligands from within 5 Å. What stays behind was only relaxed, so a value is an upper bound, and can jump by several eV between members with the atom that was within reach and how well its hole heals. All the methods share those structures, so their agreement doesn't make such a jump a trend in etching. None has been checked against a measurement. RPBE and rev-vdW-DF2 are single points on the r²SCAN+rVV10 structures and lattice, and of those only rev-vdW-DF2 has dispersion. The cell keeps the untreated lattice, so a modified layer can be strained. Energies have no zero-point, thermal or spin–orbit terms, and none is a barrier."], "members": [{"member": "2.8 per nm², or 1/4 for each (1×1) cell of the unreconstructed face", "note": "Bonds cut: 7 Cu–Cu and 7 Cu–I. It had 1 of its 2 ligands, and took 1 from other atoms.", "r²SCAN+rVV10": 5.58, "RPBE": 3.26, "rev-vdW-DF2": 4.75}, {"member": "5.6 per nm², or 1/2 for each (1×1) cell of the unreconstructed face", "note": "Bonds cut: 7 Cu–Cu and 8 Cu–I. It had 2 of its 2 ligands already. With the rest in its lowest known form it would be 5.33 eV in r²SCAN+rVV10.", "r²SCAN+rVV10": 5.46, "RPBE": 2.82, "rev-vdW-DF2": 4.63}, {"member": "8.4 per nm², or 3/4 for each (1×1) cell of the unreconstructed face", "note": "Bonds cut: 6 Cu–Cu and 5 Cu–I. It had 2 of its 2 ligands, but by the net change it left 1 of those behind, and took 1 from other atoms.", "r²SCAN+rVV10": 2.0, "RPBE": -0.23, "rev-vdW-DF2": 1.61}, {"member": "11.2 per nm², or 1 for each (1×1) cell of the unreconstructed face", "note": "Bonds cut: 1 Cu–Cu and 3 Cu–I. It had 2 of its 2 ligands already. With the rest in its lowest known form it would be 1.61 eV in r²SCAN+rVV10.", "r²SCAN+rVV10": 2.07, "RPBE": 1.37, "rev-vdW-DF2": 1.89}], "agreement": {"margin": 0.03, "all methods": {"on_each_member's_sign": {"agree": 3, "disagree": 1}, "on_each_pair's_order": {"agree": 6, "disagree": 0}}, "RPBE against r²SCAN+rVV10": {"on_each_member's_sign": {"agree": 3, "disagree": 1}, "on_each_pair's_order": {"agree": 6, "disagree": 0}, "mean_difference": -1.97, "mean_absolute_difference_as_percent_of_the_mean_size": 52.2, "mean_absolute_difference_in_changes_between_members_as_percent_of_their_mean_size": 41.8}, "rev-vdW-DF2 against r²SCAN+rVV10": {"on_each_member's_sign": {"agree": 4, "disagree": 0}, "on_each_pair's_order": {"agree": 6, "disagree": 0}, "mean_difference": -0.557, "mean_absolute_difference_as_percent_of_the_mean_size": 14.8, "mean_absolute_difference_in_changes_between_members_as_percent_of_their_mean_size": 16.9}}}]}